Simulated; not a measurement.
{"formula": "CeY3N4", "space_group": "Cmmm", "property": "Bader charges", "method": {"name": "r²SCAN, with Bader's analysis of the density", "program": "our DFT code", "known_error": "In our tests on over 100 crystals, our DFT code's and VASP's mean charges of an element differed by 0.01 e in the median, and by about 0.3 e at most, in perchlorates, where our DFT code's match a calculation with all the electrons."}, "notes": ["Sites are numbered by element in the order of the structure's list, and are given only where an element's atoms differ by 0.05 e or more.", "A Bader charge is not an oxidation state: in a salt it's usually smaller, and in an alloy it also counts how the atoms share the space.", "Our own script averages the atoms' charges, and gives any maximum of the density on a bond between two like atoms of a non-metal or metalloid to those atoms.", "Electrons between the atoms, as in an electride, count as an atom's unless the density has a maximum there.", "The remaining notes are on the crystal's structure and ground state.", "r²SCAN leaves the 4f electron of trivalent Ce at the Fermi level, which can make an insulator a metal. A partly filled 4f shell has several states in r²SCAN, and a calculation can end in one that is up to 0.1 eV per atom above the lowest.", "r²SCAN can give a metal moments that are too large, or that the real one lacks, and can choose the wrong order."], "caution": "The crystal's structure or ground state is in some doubt; see the notes after the results.", "structure": {"cell": {"a": 6.995, "b": 9.869, "c": 3.494}, "sites": [["Ce", "2a", 0, 0, 0], ["Y", "2b", 0.5, 0, 0], ["Y", "4f", 0.25, 0.25, 0.5], ["N", "4h", 0.2527, 0, 0.5], ["N", "4i", 0, 0.2501, 0]], "relaxed_in": "r²SCAN", "starting_structure": "a calculated one from the Alexandria database"}, "values": {"mean_charges_e": {"Ce": 1.83, "Y": 1.94, "N": -1.91}, "charges_of_unlike_sites_e": {"N1": -1.89, "N2": -1.94}, "mean_basin_volumes_Å3": {"Ce": 17.2, "Y": 13.3, "N": 15.9}}, "ground_state": {"method": "r²SCAN", "program": "our DFT code", "energy_above_hull_meV_per_atom": 13, "magnetic_order": "antiferromagnetic", "kind_of_order_is_decided_in_this_method": false}, "notes_on_the_results": {"notes": ["The remaining notes are on the crystal's structure and ground state.", "The magnetic order is undecided, since the lowest states are too close to rank with confidence."]}, "run_times": {"this_property": ["Our DFT code, r²SCAN single point with Bader charges (16 atoms, 396 k-points, spin-polarised): 79 s on 16 vCPUs (Intel Xeon)."]}}